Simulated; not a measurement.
{"step": "Ru(CO)4* → Ru(CO)3* + CO*", "covered_by": "Ru*, 24 in the cell, or 22.3 a nm²", "face": "RuAl(100)", "about": "Part of a network of reactions for the thermal atomic layer deposition of RuAl on itself. The slab was cut from the crystal at rev-vdW-DF2's lattice (a = 2.993 Å), and is 8.8 Å thick, with its lowest 57% of atoms held and Al outermost. In rev-vdW-DF2 it had the lowest surface energy of 8 endings of 5 low-index faces that aren't polar, each in its smallest cell, at chemical potentials midway between those of the film's equilibria with its two neighbouring solids. In rev-vdW-DF2's tests of this slab with Cl, CO and an adatom, a finer k-mesh than the energies' moved an energy of adsorption by up to 0.02 eV (0.9%), a wider cell (where the site was the same) by 0.02 eV (0.9%), and more held layers by 0.02 eV (1.2%), where the percentages are of those energies' mean size.", "method": "Plane-wave PAW DFT in our DFT code. rev-vdW-DF2 made the structures and vibrations, from starts that learned potentials proposed, and r²SCAN+rVV10, optB88-vdW and RPBE are single points on those structures. optB88-vdW is close kin to rev-vdW-DF2, so their agreement shows little. RPBE has no dispersion, so it binds large fragments too weakly, to the slab and to each other. A star marks what is adsorbed. Energies are electronic, with no zero-point energy unless they say so. PET-MAD ran with D3 dispersion. The slab is Al48Ru36, with its lowest 48 atoms held, in a cell of 1.07 nm² by 30 Å, with a dipole correction. Its k-mesh is 2×2 shifted for structures and 3×3 for energies, which are extrapolated from a Gaussian smearing of 0.2 eV. Each energy had a search for lower electronic states. rev-vdW-DF2's also tested for a magnet, and the other methods have spin only where it found one. In a bond or a structure the slab's atoms are marked (s) and the layer's (l), and z is from the slab's highest atom under the layer alone. Atoms count as bonded within 1.22 times the sum of their covalent radii plus 0.1 Å, and hollows of different stacking aren't told apart. Wavenumbers are with the slab held still, so by the reduced mass the stretch of a bond to one of its atoms is too low, by up to about half where that atom is much the lighter. The layer is held still too, so the stretch of a heavy atom's bond to one of its light atoms can be several times too low. The layer serves as the surface. Its atoms stay near their places in the lowest arrangement found in which all touch the slab, and none of the slab's moves by over about 1.8 Å. Each energy is taken against that layer alone. Whatever the equation names is added to the whole layer. Whether such a layer would form, or last at a process's temperature, isn't tested here. Each reactant and product is at its lowest found, in a cell of its own with the whole layer.", "the_layer_alone_in_rev-vdW-DF2": {"copies_by_their_bonds": {"Ru to 4 Al and 1 Ru": 12, "Ru to 1 Al": 12}, "contacts_of_bonding_length_between_copies": {"Ru–Ru": 96}}, "search": "The learned potential PET-MAD began 18 scans and 40 guesses with the bonds half made, and refined the lowest. DFT tried 2 of its lowest paths, and a lower one may exist. Moves between sites are taken to be faster than the step.", "known_errors": ["Against 15 barriers of small molecules on Ru, Rh, Ir and NiAl, derived from measurements (three are those of functionals that match molecular beams, one of them RPBE), the mean absolute error was 0.41 eV (46% of the mean size) in rev-vdW-DF2, 0.50 (55%) in r²SCAN+rVV10, 0.35 (39%) in optB88-vdW and 0.16 (18%) in RPBE. On average rev-vdW-DF2 put the 7 from the gas 0.56 eV (77%) too low, the 5 splittings on the surface 0.29 eV (31%) too low and the 3 recombinations 0.28 eV (22%) too high. In rev-vdW-DF2, 29 differences between them of over 0.2 eV (0.87 on average) were 58% off, and 86% had the right sign. So rev-vdW-DF2 missed our pass mark (0.2 eV and 25%, with differences under 50% off and 85% right in sign). RPBE met it. Trends between faces are barely tested. No measured case had a halogen, a precursor or a large ligand, or was on Mo or a silicide.", "In all 26 whole reactions that were checked against tabulated enthalpies (of metal halides, carbonyls and RuO₄), all four methods put the way from the gaseous precursor to the film too far uphill, by a mean 1.6 to 1.9 eV a molecule (47% to 57% of the mean size). Their spread doesn't show this error, and how it's shared among the steps is unknown.", "That check is of clean faces. Among spectators only two values were checked, water's binding among O on Ru and CO's barrier to burning among O on Rh (with 0.44 of a layer, against the measured 0.5), and the mean absolute error was 0.18 eV (20% of the mean size) in rev-vdW-DF2, 0.33 (37%) in r²SCAN+rVV10, 0.18 (21%) in optB88-vdW and 0.27 (30%) in RPBE. These are too few for a pass.", "A lower arrangement may exist. A fragment that is no step's reactant has seldom had such a start.", "Of 161 random states and tops on covered faces, a search twice as long from another seed found one lower by over 0.1 eV for 29 (18%), by 1.12 eV at most, and only a higher one for 25. It found one for 1 of the 2 that had none.", "In 14 random cases with no spin in the narrower cells, VASP's r²SCAN+rVV10 gave the saddles' heights over their two ends within 0.008 eV of this program's on average (1.0% of their mean size), and 0.04 eV at worst."], "outcome": "The top is a saddle that was converged on DFT's forces, with a negative curvature along its mode. DFT relaxations from its two sides gave the structures before and after it. Those could stop at 0.05 eV/Å, so either may be a shelf and no true minimum.", "top_above_the_reactants_eV": {"covered": {"rev-vdW-DF2": 0.39, "r²SCAN+rVV10": -0.03, "optB88-vdW": 0.28, "RPBE": 0.16, "range": "0.42 eV, 195% of their mean size (0.42 eV without RPBE)"}}, "top_above_the_free_molecule_eV": {"covered": {"r²SCAN+rVV10": -5.79, "optB88-vdW": -5.65, "RPBE": -3.36, "signs": "agree"}, "clean": {"rev-vdW-DF2": -3.05, "r²SCAN+rVV10": -3.14, "optB88-vdW": -3.07, "RPBE": -1.94}}, "rise_of_the_top_from_the_clean_face_eV": {"r²SCAN+rVV10": -2.64, "optB88-vdW": -2.58, "RPBE": -1.42, "signs": "agree"}, "rates": {"about": "By transition-state theory, at kT/h over the highest in free energy of the top and the two sides, with no tunnelling, diffusion or count of equivalent paths. Where two fragments meet, a constant is per site, and is to be multiplied by both coverages. The adsorbate's atoms vibrate harmonically on a rigid slab, with imaginary modes and those under 50 cm⁻¹ raised to that, which understates the entropy of what is loosely bound. They leave out the layer's own vibrations and the entropy of its arrangements. The products apart have no energy here, so no rise to them is counted.", "°C": [200, 300, 400], "forward": {"rev-vdW-DF2_zero_point_change_to_the_top_eV": 0.0, "rev-vdW-DF2_prefactor_over_the_top_at_300_°C_per_s": "2.1e+13", "log10_rate_constant_per_s": {"rev-vdW-DF2": [9.2, 9.9, 10.5], "r²SCAN+rVV10": [13.0, 13.1, 13.1], "optB88-vdW": [10.3, 10.8, 11.2], "RPBE": [11.6, 11.9, 12.2], "range": [3.8, 3.2, 2.6], "range_without_RPBE": [3.8, 3.2, 2.6]}}, "from_the_gas": {"about": "Of an ideal gas that is trapped at every collision, and then either leaves or takes this step, on 15 sites a nm².", "collisions_per_site_and_s_at_10_Pa": [5500.0, 5000.0, 4600.0], "log10_chance_per_collision": {"rev-vdW-DF2": [0.0, 0.0, 0.0], "r²SCAN+rVV10": [0.0, 0.0, 0.0], "optB88-vdW": [0.0, 0.0, 0.0], "RPBE": [0.0, 0.0, 0.0], "range": [0.0, 0.0, 0.0], "range_without_RPBE": [0.0, 0.0, 0.0]}}}, "in_rev-vdW-DF2": {"apart": {"Ru(CO)4*": "Ru to 4 Ru; C to 1 Ru (×2); C to 2 Ru; O to 1 Ru (×2)"}, "along_the_path": {"before": {"eV_against_the_top_on_the_structures_mesh": -0.21, "parting_Ru1–C2_Å": 2.08, "bonded": "Ru to 5 Ru; C to 2 Ru; O to 1 Ru (×2); C to 1 Ru (×2)"}, "top": {"eV_against_the_top_on_the_structures_mesh": 0.0, "parting_Ru1–C2_Å": 2.44, "bonded": "Ru to 5 Ru; C to 1 Ru (×3); O to 1 Ru"}, "after": {"eV_against_the_top_on_the_structures_mesh": -0.34, "parting_Ru1–C2_Å": 3.62, "bonded": "Ru to 5 Ru; C to 2 Ru; C to 1 Ru (×2); O to 1 Ru"}}, "at_the_top": {"bonds_to_the_slab_Å": {"Ru1–Ru(l)": [2.69, 2.76, 2.8, 2.82, 2.93], "C2–Ru(l)": [1.91], "C6–Ru(l)": [1.99], "C8–Ru(l)": [1.97], "O9–Ru(l)": [2.27]}, "own_bonds_Å": {"Ru1–C2": 2.44, "C2–O3": 1.17, "Ru1–C4": 1.89, "C4–O5": 1.15, "Ru1–C6": 2.15, "C6–O7": 1.18, "Ru1–C8": 2.0, "C8–O9": 1.23}, "bader_charge_e": -0.85, "bader_charges_e": {"Ru1": 0.45, "C2": 0.77, "O3": -1.09, "C4": 0.98, "O5": -1.08, "C6": 0.74, "O7": -1.08, "C8": 0.56, "O9": -1.09}, "work_function_eV": {"the_layer_alone": 5.1, "with_it": 5.81}, "moment_of_the_cell_μB": {"the_layer_alone": 11.41, "with_it": 1.46}, "wavenumbers_cm-1": "116i 39 50 52 73 99 101 131 146 200 244 267 288 365 377 391 398 412 434 450 461 485 588 1481 1802 1837 2020", "structure_Å": "Ru1 0.00 0.00 4.63; C2 -2.41 0.15 4.99; O3 -2.93 0.37 6.02; C4 -0.09 0.43 6.47; O5 -0.10 0.69 7.59; C6 0.07 -2.07 5.22; O7 0.13 -2.62 6.26; C8 1.71 1.04 4.67; O9 2.35 1.96 5.17; Ru(l) 0.05 -2.39 3.25; Ru(l) -2.35 -0.26 3.12; Ru(l) -0.11 -0.31 1.72; Ru(l) -0.77 1.95 2.74; Ru(l) 2.16 0.06 3.02; Ru(l) 3.44 2.56 3.27"}}, "doubts": ["Some of these results are doubtful; see the notes after them."], "notes_on_the_results": {"doubts": ["Ru(CO)4* has a moment in r²SCAN+rVV10 that differs from rev-vdW-DF2's by over 2 μB, so that energy may include the slab's own magnetism.", "Ru(CO)4* had the program's warning on its electronic state: changed order.", "On PET-MAD 24 of 112 starts of Ru(CO)4* broke up, so it may split as it lands. Its state is only the lowest that stayed whole.", "The layer itself may not last. In rev-vdW-DF2 a structure of it in which a copy rose out of contact with the slab lay 0.42 eV lower, and was set aside.", "The layer alone has a moment in r²SCAN+rVV10 that differs from rev-vdW-DF2's by over 2 μB, so that energy may include the slab's own magnetism."]}, "run_times": ["a search for a fragment's layers with the learned potential PET-MAD (109 atoms): 1,472 s on 16 vCPUs (AMD EPYC).", "anneals by molecular dynamics, and relaxations with a learned potential, and not DFT (108 atoms): 94 s on one shared H100.", "relaxations with a learned potential, and not DFT (108 atoms): 1 s on one shared H100.", "rev-vdW-DF2 relaxation of a slab in our DFT code, 4 runs (108 atoms): 149 to 692 s each on 16 vCPUs (AMD EPYC).", "rev-vdW-DF2 single point on a slab in our DFT code, with a search for lower electronic states, 3 runs (108 to 117 atoms): 185 to 700 s each on 32 vCPUs (AMD EPYC).", "a search for a fragment's poses with the learned potential PET-MAD (117 atoms): 2,308 s on 16 vCPUs (Intel Xeon).", "a search for a step's saddles with the learned potential PET-MAD (117 atoms): 2,429 s on 16 vCPUs (Intel Xeon).", "rev-vdW-DF2 search for a saddle and its ends in our DFT code, with the learned potential PET-MAD choosing the steps (117 atoms): 3,937 s on 16 vCPUs (AMD EPYC).", "r²SCAN+rVV10 single point on a slab in our DFT code, with a search for lower electronic states, 2 runs (108 to 117 atoms): 306 to 1,530 s each on 32 vCPUs (AMD EPYC, Intel Xeon).", "optB88-vdW single point on a slab in our DFT code, with a search for lower electronic states, 2 runs (108 to 117 atoms): 135 to 1,056 s each on 32 vCPUs (AMD EPYC, Intel Xeon).", "RPBE single point on a slab in our DFT code, with a search for lower electronic states, 2 runs (108 to 117 atoms): 267 to 328 s each on 32 vCPUs (AMD EPYC).", "rev-vdW-DF2 single point on a slab in our DFT code, with a search for lower electronic states (108 atoms): 555 s on 16 vCPUs (Intel Xeon).", "rev-vdW-DF2 force constants of an adsorbate by finite differences in our DFT code, 2 runs (117 atoms): 1,370 to 5,130 s each on 16 vCPUs (AMD EPYC, Intel Xeon)."]}